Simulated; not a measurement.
{"formula": "SrInAs", "space_group": "P3m1", "property": "effective masses", "method": {"name": "r²SCAN+rVV10 without spin–orbit coupling or phonons, as the bare bands' conductivity masses, averaged over each edge's carriers at 300 K", "program": "The DFT code and BoltzTraP2 26.3.1", "known_error": "In our tests against HSE06 with spin–orbit coupling, r²SCAN's mean masses were 8% off for the electrons of 12 semiconductors and 13% off for the holes of nine, which were mostly too light."}, "notes": ["A carrier's mass is the harmonic mean over directions.", "The distance to the next band is the least at one k-point, among the states within 0.1 eV of the edge.", "Spin–orbit coupling on its heavy atoms can change the masses markedly.", "Coordinates of k are in the reciprocal axes of the conventional cell."], "caution": "The crystal's structure or ground state is in some doubt; see the notes after the results.", "structure": {"cell": {"a": 4.298, "c": 5.556}, "sites": [["Sr", "1a", 0, 0, 0], ["In", "1b", "1/3", "2/3", 0.4421], ["As", "1c", "2/3", "1/3", 0.6719]], "relaxed_in": "r²SCAN+rVV10", "starting_structure": "a calculated one from the Alexandria database"}, "values": {"electron_mass_mₑ": 0.31, "electron_masses_by_direction_mₑ": {"in the ab plane": 0.28, "along c": 0.38}, "electron_density_of_states_mass_mₑ": 1.1, "effective_density_of_conduction_states_at_300_K_per_cm3": 2.8e+19, "conduction_bottom_at": "near k = (0.4, 0, 0.14)", "distance_to_the_next_conduction_band_eV": 0.42, "hole_mass_mₑ": 0.28, "hole_masses_by_direction_mₑ": {"in the ab plane": 0.67, "along c": 0.13}, "hole_density_of_states_mass_mₑ": 0.82, "effective_density_of_valence_states_at_300_K_per_cm3": 1.9e+19, "valence_top_at": "near k = (0.04, 0.01, 0.5)", "distance_to_the_next_valence_band_eV": 1.38}, "ground_state": {"method": "r²SCAN+rVV10", "program": "dft", "energy_above_hull_meV_per_atom": 97, "magnetic_order": "none"}, "notes_on_the_results": {"notes": ["The remaining notes are on the crystal's structure and ground state.", "Another structure of this formula, one from Alexandria in space group Pnma, lies 83 meV per atom below the crystal.", "At its size, the gap in r²SCAN+rVV10 is typically 20 to 40% too narrow, by our tests, and can be under half the real one."]}, "run_times": {"this_property": ["r²SCAN+rVV10 single point with band energies, 6 runs (3 atoms, 288 k-points): from 4 s (bands at 2 k-points) to 8 s (bands at 320 k-points) on 4 vCPUs (AMD EPYC), summing to 39 s.", "BoltzTraP2, band interpolation and Boltzmann transport (3 atoms, 2 bands, 539 irreducible k-points): 10 s on 4 vCPUs (AMD EPYC).", "Together these used 3.3 vCPU-minutes."]}}